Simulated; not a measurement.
{"formula": "HoCuS2", "space_group": "Pnma", "property": "point defect", "of": {"defect": "interstitial Cu"}, "method": {"name": "HSE06 supercell at one k-point, with the atoms held where r²SCAN left them after a search in PBEsol, and corrected for its size", "program": "VASP 6.6.1, with our DFT code for the band gap and the permittivities, and pydefect 0.10.1 for the correction"}, "notes": ["Charges from +3 to −1 were calculated, in a supercell of 64 atoms whose images lie 10.0 Å apart. There, at one mean-value k-point, away from Γ, VASP relaxed eleven defect structures with PBEsol, and then, with r²SCAN, the best at each charge that the defect held. A relaxation stops, often at its first step in the second functional, once it is predicted to gain under 4 meV more in the first or 8 meV in the second, and that gain is counted. One that runs out of steps may have up to 50 meV left. The size correction (after Kumagai and Oba) uses a static permittivity of 13.4 to 16.3 by axis.", "Where Cu has a partly filled d or f shell, its levels are less sure, since its structures and spins come from semilocal functionals, and a hybrid too can misplace such a shell.", "Each charge's spin was chosen at a k-point that splits degenerate levels, and in PBEsol unless another came close there, so a higher one may be the true one. Only its likeliest places were calculated, so a lower one may have been missed. Only the nearest neighbours are listed, so longer bonds may be left out.", "The remaining notes are on the crystal's structure and ground state.", "Ho is calculated as trivalent, with its 4f electrons held in the core, so their moment and levels are left out. Its PAW file is pslibrary's, regenerated with an added f projector that was set by agreement with VASP.", "r²SCAN puts Cu's and Ag's filled d levels too high, so such a compound's gap is typically 0.6 to 1.1 eV too narrow, and can close."], "caution": "Some of these results are doubtful; see the notes after them.", "structure": {"cell": {"a": 13.345, "b": 3.925, "c": 6.225}, "sites": [["Ho", "4c", 0.1342, 0.25, 0.0009], ["Cu", "4c", 0.4562, 0.25, 0.1225], ["S", "4c", 0.2965, 0.25, 0.258], ["S", "4c", 0.4606, 0.25, 0.7452]], "relaxed_in": "r²SCAN", "starting_structure": "a measured one from the Crystallography Open Database"}, "values": {"host_band_gap_eV": 2.63, "stable_charges": [1, 0], "transition_levels": [{"charges": "+1/0", "above_valence_band_eV": null, "below_conduction_band_eV": null}]}, "ground_state": {"method": "r²SCAN", "program": "our DFT code", "energy_above_hull_meV_per_atom": 0, "magnetic_order_without_4f_moments": "none"}, "notes_on_the_results": {"notes": ["VASP then ran HSE06 on three of the defect's structures and on the perfect cell, with the atoms held. Those are the states that were stable in r²SCAN or might become so, with any other spin that lay lowest in PBEsol but that neither of the two could hold, and the hybrid hasn't tested any other charge. The valence-band top is the perfect cell's highest level, moved by r²SCAN's step from its k-point to the true top, and the gap of 2.6 eV is HSE06's by our DFT code. The 4f electrons of Ho are held in the core, so any band edge, level or trapping that they would bring is left out.", "A carrier that is widely spread in r²SCAN isn't shown to be localised in the hybrid. In so small a cell its exchange with itself and the size correction then make its level too deep, so that isn't settled.", "As the Fermi level rises through the gap, the defect's charge goes from +1 to 0. (+1/0) isn't settled, and came out 2.62 eV above the valence-band top and 0.01 eV below the conduction-band bottom. No negative state was found to be stable in the gap (though the crossing (0/−1) lies only 0.07 eV inside the conduction band).", "Counting from the valence-band top, the study from r²SCAN's energies, in the same gap, has (+1/0) not settled.", "At a charge of +1, it has 3 S at 2.24 to 2.27 Å. At a charge of 0, with one unpaired electron and 51% of the atoms' spin on five Ho and one Cu, it has 3 S at 2.26 to 2.35 Å and 2 Cu at 2.69 Å.", "At a charge of 0 the structure wasn't relaxed in the hybrid, and may spread the electron too far in so polar a crystal, so its level may be deeper.", "HSE06 often makes so wide a gap too narrow, by a few tenths of an eV or, in the widest, by over 2 eV, so levels may lie further from one edge or both than is given, and one just inside the true gap may be missed."], "on_the_method": {"known_error": "This sort of defect wasn't checked systematically, but donors' levels deeper than 0.1 eV were 0.3 eV from measured ones on average, and anion vacancies' 0.5 eV."}}, "run_times": {"this_property": ["Our DFT code, r²SCAN single point (16 atoms, 30 k-points): 13 s on 4 vCPUs (AMD EPYC).", "Our DFT code, HSE06 single point with band energies (16 atoms, 30 k-points, bands at 4 k-points): 3.0 min on 16 vCPUs (AMD EPYC).", "Our DFT code, r²SCAN single point with band energies (16 atoms, 64 k-points, bands at 4 k-points): 20 s on 4 vCPUs (AMD EPYC).", "Our DFT code, r²SCAN DFPT Γ-point phonons, permittivity and Born charges with their ground state (16 atoms, 48 k-points, 384-point k-mesh for the field's response in a reduced basis): 8.2 min on 16 vCPUs (AMD EPYC).", "pydefect, finite-size charge corrections, 18 runs: 2 to 3 s each on 4 vCPUs, summing to 42 s.", "Its runs, timed or not, include those on the perfect crystal, and the semilocal search for the defect's structures."]}}